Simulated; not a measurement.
{"formula": "Mg5Ru", "space_group": "C2/m", "property": "optical response and colour of a metal", "method": {"name": "r²SCAN", "program": "dft", "known_error": "In our tests on 21 metals, its reflectance near 633 nm missed the measured one by 4 percentage points in the median, but by 19 to 28 in copper, TiN and AuAl₂, and in an earlier test by 38 in VN."}, "notes": ["The spectrum is that of independent particles, without local fields or spin–orbit coupling. The free electrons' damping isn't calculated, but taken as 0.1 eV. The transitions between bands are smeared by 0.1 eV, and their lifetimes, which would smooth peaks and dips, are left out.", "A reflectance is a flat surface's at normal incidence, and the colour is that of its mirror reflection in daylight. They and ε are means over polarisations. The film is free-standing and has that mean ε, and the sunlight is AM1.5G. The sphere is far smaller than the wavelength, and a value for a range is a mean over photon energy. The dip is the lowest clear local minimum from 390 to 750 nm, and its place is only rough.", "The lowest plasmon is taken as the first energy at which ε₁ rises through zero with an ε₂ under 2, or under 5 if that zero is sharp. The strongest peak of energy loss can lie far higher. Over 8 eV ε₁ often grazes zero, so the plasmon can be many eV wide, and another zero could have counted. Its energy hasn't been tested against measurement."], "values": {"unscreened_plasma_energy_of_free_electrons_eV": 4.48, "least_unscreened_plasma_energy_over_polarisations_eV": 3.89, "polarisation_of_plasmon_and_onset": "in the direction in which the crystal conducts best", "lowest_plasmon_eV": 11.86, "interband_onset_eV": null, "reflectance_percent": {"450 nm": 64, "550 nm": 56, "633 nm": 53, "650 nm": 53}, "permittivity_at_633_nm": {"ε1": 1.0, "ε2": 20}, "dip_in_reflectance": {"wavelength_nm": 630, "reflectance_percent": 53}, "interband_ε2": {"0.5 eV": 44, "0.75 eV": 41, "1 eV": 31, "1.25 eV": 28, "1.5 eV": 23, "2 eV": 20, "3 eV": 15, "5 eV": 3.4}, "colour_CIELAB": {"L*": 80, "a*": 0, "b*": -6, "C*": 6}, "sunlight_absorbed_by_an_opaque_piece_percent": 39, "daylight_through_a_10_nm_film_percent": 20, "width_of_hyperbolic_range_eV": 0.0, "absorption_of_a_small_sphere_in_water_um2_per_um3": {"400 to 700 nm": 12, "700 to 1350 nm": 5.5}, "mean_interband_ε2_from_800_to_2500_nm": 33}, "structure": {"cell": {"a": 10.691, "b": 3.369, "c": 6.786, "beta": 108.83}, "sites": [["Mg", "2a", 0, 0, 0], ["Mg", "4i", 0.3425, 0, 0.2043], ["Mg", "4i", 0.3525, 0, 0.6428], ["Ru", "2c", 0, 0, 0.5]], "relaxed_in": "r²SCAN", "starting_structure": "a calculated one from the Alexandria database"}, "ground_state": {"method": "r²SCAN", "program": "dft", "energy_above_hull_meV_per_atom": 54, "magnetic_order": "none"}, "notes_on_the_results": {"notes": ["The free electrons' plasma energy is 4.48 eV (5.0 nearly perpendicular to the ab plane, 4.5 at 5° from a and 3.9 along b). The plasmon is given for light polarised in the direction in which the crystal conducts best. With the transitions between bands, the lowest plasmon lies at 11.86 eV, where that polarisation's ε₁ rises through zero and ε₂, with the free electrons' part, is 0.57.", "For light polarised in the direction in which the crystal conducts best, the ε₂ of the transitions between bands is already over 1 at 0.3 eV, the lowest energy that is looked at, so no onset is given. A clear window, in which it stays under 1 just above the plasmon, is looked for only where the plasmon lies under 5 eV.", "At 633 nm, by axis, ε is −3.7 + 17i nearly perpendicular to the ab plane, 1.3 + 25i at 4° from a and 5.5 + 17i along b. Depending on the polarisation, the reflectance runs from 47 to 57%, a contrast of 10 points.", "The absorption of a small sphere of it in water has no strong, clear peak between 0.5 and 5 eV, but rises to 147 μm² per μm³ by 5 eV. The sphere's plasmon needs ε₁ near −3.5 and a small ε₂.", "From 1.06 eV to 2.50 eV, ε₁ is negative for one polarisation and positive for another. But to count as hyperbolic it has to be larger in size than ε₂ in both, and no such range is 0.05 eV wide. Within that stretch it comes nearest at 2.32 eV, where ε is −7.4 + 23i nearly perpendicular to the bc plane and 7.3 + 23i along b."]}, "run_times": {"this_property": ["r²SCAN single point with independent-particle optics (6 atoms, 525 k-points, 73 bands, k·p interpolation between the k-points): 72 s on 4 vCPUs (AMD EPYC)."]}}